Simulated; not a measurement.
{"formula": "Pd2OF3", "space_group": "Pm", "property": "electronic permittivity and Born charges", "method": {"name": "HSE06 perturbation theory, with the ions held, on the structure from r²SCAN, in its magnetic order", "program": "dft", "known_error": "In our tests of HSE06 on 15 magnetic insulators, beside four in which it gave no value or didn't finish, the electronic permittivity was typically 6% from the measured one, and no crystal's mean error was much over 10%, except in two compounds of Eu, whose values were 20 and 51% too high, but no tested crystal had a moment on a 4d or 5d metal."}, "notes": ["HSE06, or a U, can also open a gap in a crystal that is really a metal, and an insulator's response then doesn't apply to it.", "The indices and the reflectance, at normal incidence, hold well below the gap and above the vibrations, and the polarisability is by Clausius and Mossotti's relation. A single permittivity is a mean over directions, and the single index and the reflectance follow from the mean electronic permittivity. The principal indices are listed lowest first, and the birefringence is their spread.", "Tensors have x along a and y in the plane of a and b, and a Born tensor is that of the atom at its site's listed position, with a row for each direction of the field. An element's sites are numbered in the structure's order.", "The structure's stability wasn't tested in HSE06.", "The remaining notes are on the crystal's structure and ground state.", "Without a U, r²SCAN can turn an insulating oxide or halide with moments into a metal.", "r²SCAN can give a metal moments that are too large, or that the real one lacks, and can choose the wrong order."], "caution": "Some of these results are doubtful; see the notes after them.", "values": {"electronic_permittivity": 7.41, "refractive_index": 2.72, "principal_refractive_indices": [2.263, 2.838, 3.008], "birefringence": 0.746, "reflectance_below_the_gap": 0.214, "electronic_polarisability_Å3_per_formula_unit": 12.6, "electronic_permittivity_tensor": [[6.41, 0, 1.46], [0, 9.05, 0], [1.46, 0, 6.76]], "born_charges_e": [{"site": "Pd1", "mean": 2.36, "tensor": [[2.3, 0, -0.25], [0, 2.9, 0], [-0.09, 0, 1.88]]}, {"site": "Pd2", "mean": 3.32, "tensor": [[2.03, 0, -1.18], [0, 6.02, 0], [-0.74, 0, 1.9]]}, {"site": "O", "mean": -1.39, "tensor": [[-0.12, 0, 0.66], [0, -4.28, 0], [0.31, 0, 0.23]]}, {"site": "F1", "mean": -1.58, "tensor": [[-1.38, 0, -0.82], [0, -2.07, 0], [-1.07, 0, -1.3]]}, {"site": "F2", "mean": -1.37, "tensor": [[-1.15, 0, 0.65], [0, -1.32, 0], [0.99, 0, -1.66]]}, {"site": "F3", "mean": -1.32, "tensor": [[-1.67, 0, 0.94], [0, -1.25, 0], [0.59, 0, -1.05]]}]}, "structure": {"cell": {"a": 4.905, "b": 3.14, "c": 5.038, "beta": 95.04}, "sites": [["Pd", "1a", 0, 0, 0], ["Pd", "1b", 0.4685, 0.5, 0.4703], ["O", "1a", 0.2393, 0, 0.3447], ["F", "1a", 0.713, 0, 0.6449], ["F", "1b", 0.2241, 0.5, 0.8239], ["F", "1b", 0.7553, 0.5, 0.1593]], "relaxed_in": "r²SCAN", "starting_structure": "a calculated one from the Open Quantum Materials Database"}, "ground_state": {"method": "r²SCAN", "program": "dft", "energy_above_hull_meV_per_atom": 72, "magnetic_order": "antiferromagnetic"}, "notes_on_the_results": {"notes": ["The crystal has no gap in r²SCAN, and a separate run found one of 0.83 eV in HSE06.", "Where the gap without exact exchange is narrow or closed, as it is here, HSE06's electronic permittivity can be far off."]}, "run_times": {"this_property": ["HSE06 single point (12 atoms, 60 k-points, spin-polarised): 26 s on 16 vCPUs (AMD EPYC).", "HSE06 DFPT permittivity and Born charges with their ground state (12 atoms, 60 k-points, further k-points of its own for the field's response, spin-polarised): 20 min on 32 vCPUs (Intel Xeon).", "Together these used 11 vCPU-hours."]}}